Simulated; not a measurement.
{"subject": "A step of wet etching: the Ga–O bond of GaCl₂(H₂O)–OGa(OH)₂(H₂O), attacked in water by H₃O⁺ (hydrolysis), with 3 further water molecules", "context": "The cluster is a free molecule that stands for one site of Ga₂O₃, with no lattice to hold it. A metal starts with at most four neighbours here, fewer than it has in many solids, and so may react far more easily than its film. Its levels include its uptake of water, which is taken to be fast, so they aren't like for like with a nonmetal's. It can take up only the case's own few waters, which it shares with any second metal, so it may still have too few. The etchant is met in acid baths. Clusters and etchants are crossed systematically, so this needn't be a workable etch, and one step's rate isn't a film's etch rate.", "cluster_smiles": "[OH][Ga]([OH])(<-[OH2])[O:2][Ga:1](<-[OH2])([Cl])[Cl]", "etchant_smiles": "[OH3+:3]", "numbered_atoms": "1 is the centre, 2 leaves it, and 3 or an atom like it attacks. Protons on N, O, S and halogens are free to move, so the names are of the starting forms.", "total_charge": 1, "method": {"search": "A learned potential (OrbMol-v2), with a correction for the solvent that we fitted to DFT, searched at random for the complexes, intermediates and saddles, with protons passing directly or by way of the other molecules. It kept only paths on which the named etchant breaks the named bond, though a water may bind the centre too, and which leave the cluster's other bonds whole. So an attack by another of the molecules, on another bond or on a capping group may be faster. It also left out structures with a further bridge to a metal, which can be much lower. Most of that search ran on a quicker network that we taught to copy the potential, which then refined the lowest. A second search tried more of the waters on each metal, and other ways of sharing them and their protons, at the minima and saddles of the likelier paths, and a third did so again at those that then seemed to decide the barrier. DFT converged those that seemed clearly lower, and ωB97M-V chose among them. B3LYP-D4 binds each of a metal's ligands about 10 kJ/mol more weakly than ωB97M-V. That, and its liking for H₃O⁺, were then allowed for in choosing those forms, the paths and the side wells. All structures are closed shells, so no path by way of radicals, or of the solid's own electrons and holes, was searched.", "structures_and_vibrations": "B3LYP-D4 in PySCF, in a C-PCM continuum of water with SMD's radii (but at least 2 Å for metals), then converged the lowest candidates, followed each saddle downhill to both its ends by relaxations in short steps, and gave the vibrations, by differences of its forces. Its basis is def2-SVP on H to F, and def2-TZVP on heavier atoms without the main groups' f functions, with diffuse functions on N, chalcogens and halogens. Every structure, vibration and energy here is from DFT or beyond. ", "energies": "Final energies are single points by PySCF, in the def2-TZVPD basis with density fitting, in SMD's continuum of water at 25 °C, with SMD18's radii for Br and I and at least 2 Å for each metal. Elements past Kr have def2's scalar-relativistic core potentials, and there is no other relativity, no spin–orbit coupling and no counterpoise correction. The second continuum is C-PCM, with 1.2 times the van der Waals radii (1.32 Å for H, and at least 2.4 Å for metals) and no surface tensions. The values in a vacuum are on the same structures. There most ions with two or more negative charges don't bind their last electrons, which only the basis holds in. CCSD(T) is a composite estimate of its basis limit in a vacuum, with ωB97M-V's solvation energy added: Hartree–Fock in quadruple zeta, MP2's correlation extrapolated from triple and quadruple zeta (both by PySCF), and Psi4's DLPNO-CCSD(T) less its local MP2 in triple zeta, with its normal cut-offs, but for a tight one on pairs and looser ones on triples. The bases are jun-cc-pV(n+d)Z for H, B to F and Al to Cl, cc-pwCVnZ for the d block, and aug-cc-pwCVnZ less its highest diffuse shell for the heavier p block, with core potentials from Cu on. The d block's outer cores and the heavier p block's d shells are correlated, and other cores are frozen. On 14 small reactions of ours, the local approximation was 0.014 eV (0.6% of their mean size) from canonical CCSD(T) on average, and at most 0.04 eV (3%), and bound every complex a little too weakly.", "charges_and_bond_orders": "Charges, Wiberg's bond orders (both in intrinsic atomic orbitals) and frontier levels are ωB97M-V's in SMD. Atoms are numbered by their lines in that point's own structure, and angles are in degrees.", "free_energies": "A free energy adds to each method's energy the zero-point and thermal terms of a rigid rotor and harmonic oscillator, with Grimme's free-rotor entropy for soft modes, at 1 mol/L. Each state is the lowest arrangement that was found for it, with no symmetry number or entropy of conformers, so values are for one bond. Changes of conformer and of hydrogen bonds, the moves of protons away from an intermediate's centre or within the reactants' and products' complexes, and a metal's uptake of water are all taken to be fast.", "barriers_and_rates": "The barrier is the largest rise in free energy along the path, from the separate reactants, their complex, or any intermediate that is reached before that rise's top. B3LYP-D4, with estimated thermal terms, judges which minima off the path are so reached. But where such a minimum seemed deep enough to raise the barrier, and its way in lay within about 30 kJ/mol of that top, ωB97M-V at 25 °C settles it for all methods. Every method's barrier is along the path that is lowest by ωB97M-V, which needn't be its own lowest. Rates are Eyring's, with no tunnelling or recrossing. The continuum is that of pure water at 25 °C at every temperature, which is a rough stand-in for a hot or concentrated bath, and its own entropy is counted in the energy. Bringing molecules together costs a gas's entropy here, so a barrier from the separate reactants probably grows too fast with temperature, by roughly 15 kJ/mol in 100 K, and these rates give no reliable activation energy."}, "known_errors": "These calculations missed their check against measurements, in every method. On 31 measured rates of molecules in water, ωB97M-V's barriers are 13 kJ/mol (17%) off on average, which is over a hundredfold in rate. It orders 49 of 53 clearly different pairs of molecules' rates rightly, but its differences are about as far off as the measured ones are large. Against 19 etch rates of Si, Ge and their compounds, each taken as one site's barrier, it's 27 kJ/mol (30%) off, and orders only 16 of 21 clear pairs rightly, so it doesn't predict selectivities. Its 22 activation energies are 30 kJ/mol (51%) too low on average. No molecule tested an oxidation, fluoride's attack on Si, or any bond of Si or Ge but Si–O, and nothing tested HfO₂, ZrO₂, a low-k film or any III–V compound but AlN. For metals, ωB97M-V's barriers are 15 kJ/mol (29%) too low on average for eight exchanges on dissolved Al and Ga. Against nine etch rates of metals' oxides they are 44 (54%) too low, and order only 8 of 14 clear pairs rightly. Water's own path also runs in such a bath, so a barrier above water's doesn't mean that this etchant slows the step. In our own tests, three new searches in place of the one, with an earlier and less thorough way of following them up, moved 102 barriers by 4 kJ/mol (6%) on average, 13 of them by over 10, and by at most 26. Converging and vibrating the structures again in a triple-zeta basis on every atom moved 21 smaller cases' barriers by 1.2 kJ/mol (1.4%) on average, and by at most 4. The forces leave out the grid's response. Adding it, on a finer grid, moved 34 structures' free energies by 0.3 kJ/mol on average (0.4% of a typical barrier), and by at most 3.", "separate_reactants": {"about": "The zero of every level is the cluster alone at 1 mol/L, and the etchant together with its waters at 1 mol/L, each in the continuum. The cluster's form has OH(Ga) and OH(Ga)(Ga) in place of the named form's O(Ga)(Ga) and OH₂(Ga), since none was found that is clearly lower by ωB97M-V. Its metal has taken up no more water there, so the other levels include any that it then binds.", "cluster": {"centre": "Ga6", "centre's_charge": 1.1, "centre's_neighbours": [{"atoms": "Ga6–O5", "group": "OH(Ga), which leaves", "length_ang": 1.914, "bond_order": 0.47, "charge": -0.81, "hydrogen_bonds_accepted": 0}, {"atoms": "Ga6–O7", "group": "OH", "length_ang": 1.854, "bond_order": 0.61, "charge": -0.85, "hydrogen_bonds_accepted": 1, "angle_from_the_leaving_atom": 99}, {"atoms": "Ga6–Cl8", "group": "Cl", "length_ang": 2.198, "bond_order": 0.85, "charge": -0.41, "hydrogen_bonds_accepted": 0, "angle_from_the_leaving_atom": 108}, {"atoms": "Ga6–Cl9", "group": "Cl", "length_ang": 2.2, "bond_order": 0.84, "charge": -0.41, "hydrogen_bonds_accepted": 0, "angle_from_the_leaving_atom": 109}], "highest_filled_eV": -10.901, "lowest_empty_eV": 0.189}, "etchant_with_its_waters": {"molecules": "H₃O⁺ + 3 H₂O", "highest_filled_eV": -12.24, "imaginary_modes_counted_as_real_per_cm": ["30i"]}}, "mechanism": "hydrolysis, in which the metal's uptake of water isn't counted as a step of its own", "lowest_path_found": [{"point": "the reactants' complex", "molecules": "Ga₂H₁₁O₇Cl₂⁺ + 2 H₂O", "free_energy_at_25_C_kJ_per_mol": {"ωB97M-V": -19.7, "PBE0-D3(BJ)": -5.9, "r²SCAN-D4": -20.5, "LC-ωPBE-D3(BJ)": -6.4, "ωB97M-V in C-PCM": -24.5}, "energy_without_thermal_terms_by_ωB97M-V_kJ_per_mol": -106.4, "centre": "Ga6", "centre's_charge": 1.08, "centre's_neighbours": [{"atoms": "Ga6–O5", "group": "OH(Ga), which leaves", "length_ang": 1.883, "bond_order": 0.52, "charge": -0.81, "hydrogen_bonds_accepted": 0}, {"atoms": "Ga6–Cl8", "group": "Cl", "length_ang": 2.218, "bond_order": 0.81, "charge": -0.41, "hydrogen_bonds_accepted": 1, "angle_from_the_leaving_atom": 108}, {"atoms": "Ga6–Cl9", "group": "Cl", "length_ang": 2.203, "bond_order": 0.85, "charge": -0.41, "hydrogen_bonds_accepted": 0, "angle_from_the_leaving_atom": 110}, {"atoms": "Ga6–O13", "group": "OH", "length_ang": 1.855, "bond_order": 0.6, "charge": -0.84, "hydrogen_bonds_accepted": 2, "angle_from_the_leaving_atom": 101}]}, {"point": "saddle 1", "what": "Between the two ends of its descents, Ga6–O5 breaks.", "unstable_mode_per_cm": "38i", "that_mode_mostly_changes": ["O5–Ga6"], "free_energy_at_25_C_kJ_per_mol": {"ωB97M-V": 7.5, "PBE0-D3(BJ)": 21.4, "r²SCAN-D4": 2.0, "LC-ωPBE-D3(BJ)": 20.1, "ωB97M-V in C-PCM": -3.6}, "energy_without_thermal_terms_by_ωB97M-V_kJ_per_mol": -77.0, "centre": "Ga6", "centre's_charge": 1.06, "centre's_neighbours": [{"atoms": "Ga6–O5", "group": "OH(Ga), which leaves", "length_ang": 3.074, "bond_order": 0.06, "charge": -0.85, "hydrogen_bonds_accepted": 1}, {"atoms": "Ga6–O7", "group": "OH", "length_ang": 1.862, "bond_order": 0.6, "charge": -0.85, "hydrogen_bonds_accepted": 1, "angle_from_the_leaving_atom": 73}, {"atoms": "Ga6–Cl8", "group": "Cl", "length_ang": 2.247, "bond_order": 0.78, "charge": -0.46, "hydrogen_bonds_accepted": 0, "angle_from_the_leaving_atom": 174}, {"atoms": "Ga6–Cl9", "group": "Cl", "length_ang": 2.219, "bond_order": 0.8, "charge": -0.44, "hydrogen_bonds_accepted": 0, "angle_from_the_leaving_atom": 78}, {"atoms": "Ga6–O12", "group": "OH", "length_ang": 1.864, "bond_order": 0.6, "charge": -0.85, "hydrogen_bonds_accepted": 1, "angle_from_the_leaving_atom": 70}]}, {"point": "the products' complex", "molecules": "GaH₁₁O₆²⁺ + GaH₂O₂Cl₂⁻ + H₂O", "free_energy_at_25_C_kJ_per_mol": {"ωB97M-V": -6.6, "PBE0-D3(BJ)": 4.4, "r²SCAN-D4": -11.0, "LC-ωPBE-D3(BJ)": 5.2, "ωB97M-V in C-PCM": -4.8}, "energy_without_thermal_terms_by_ωB97M-V_kJ_per_mol": -95.7, "centre": "Ga6", "centre's_charge": 1.08, "centre's_neighbours": [{"atoms": "Ga6–O5", "group": "OH₂(Ga), which leaves", "length_ang": 3.823, "bond_order": 0, "charge": -0.69, "hydrogen_bonds_accepted": 0}, {"atoms": "Ga6–O7", "group": "OH", "length_ang": 1.863, "bond_order": 0.59, "charge": -0.83, "hydrogen_bonds_accepted": 2}, {"atoms": "Ga6–Cl8", "group": "Cl", "length_ang": 2.218, "bond_order": 0.82, "charge": -0.44, "hydrogen_bonds_accepted": 0}, {"atoms": "Ga6–Cl9", "group": "Cl", "length_ang": 2.216, "bond_order": 0.82, "charge": -0.43, "hydrogen_bonds_accepted": 0}, {"atoms": "Ga6–O13", "group": "OH", "length_ang": 1.864, "bond_order": 0.58, "charge": -0.83, "hydrogen_bonds_accepted": 2}]}], "barrier": {"at_25_C_kJ_per_mol": {"ωB97M-V": 27.3, "PBE0-D3(BJ)": 27.3, "r²SCAN-D4": 22.5, "LC-ωPBE-D3(BJ)": 26.5, "ωB97M-V in C-PCM": 20.9}, "range_over_the_methods_kJ_per_mol": 6.4, "that_range_as_percent_of_ωB97M-V's_barrier": 23, "by_ωB97M-V_it_runs": "from the reactants' complex to saddle 1", "its_parts_by_ωB97M-V_kJ_per_mol": {"energy_in_a_vacuum": 137.2, "the_continuum": -107.8, "zero_point_energy": -3.7, "thermal_enthalpy": -2.7, "minus_T_times_entropy": 4.3}, "the_same_rise_by_the_structures'_B3LYP-D4_kJ_per_mol": 34.5}, "rates": [{"celsius": 25, "barrier_by_ωB97M-V_kJ_per_mol": 27.3, "log10_of_the_rate_per_second_with_1_mol_per_L_of_etchant": {"ωB97M-V": 8.0, "PBE0-D3(BJ)": 8.0, "r²SCAN-D4": 8.8, "LC-ωPBE-D3(BJ)": 8.1, "ωB97M-V in C-PCM": 9.1}}, {"celsius": 80, "barrier_by_ωB97M-V_kJ_per_mol": 28.1, "log10_of_the_rate_per_second_with_1_mol_per_L_of_etchant": {"ωB97M-V": 8.7, "PBE0-D3(BJ)": 7.8, "r²SCAN-D4": 9.4, "LC-ωPBE-D3(BJ)": 8.0, "ωB97M-V in C-PCM": 9.7}}, {"celsius": 160, "barrier_by_ωB97M-V_kJ_per_mol": 38.4, "log10_of_the_rate_per_second_with_1_mol_per_L_of_etchant": {"ωB97M-V": 8.3, "PBE0-D3(BJ)": 6.7, "r²SCAN-D4": 9.0, "LC-ωPBE-D3(BJ)": 6.8, "ωB97M-V in C-PCM": 9.7}}], "net_reaction": {"about": "That bond's reaction with the neutral reagent, between separate molecules in the continuum with no explicit water, each at 1 mol/L but for water, which is pure. The form of [OH][Ga]([OH])(<-[OH2])[O][Ga](<-[OH2])([Cl])[Cl] that is used has OH(Ga) and OH(Ga)(Ga) in place of the named form's O(Ga)(Ga) and OH₂(Ga), since none was found that is clearly lower by ωB97M-V. Against eight measured equilibria, ωB97M-V's net reactions are 28 kJ/mol (109%) too favourable for the four in which HF replaces a borate's OH, and 6 (47%) off on average for the rest.", "smiles": "O + [OH][Ga]([OH])(<-[OH2])[O][Ga](<-[OH2])([Cl])[Cl] >> [OH][Ga](<-[OH2])([Cl])[Cl] + [OH][Ga]([OH])([OH])<-[OH2]", "free_energy_at_25_C_kJ_per_mol": {"ωB97M-V": 38.1, "PBE0-D3(BJ)": 44.1, "r²SCAN-D4": 43.2, "LC-ωPBE-D3(BJ)": 42.6, "CCSD(T)": 35.6, "ωB97M-V in C-PCM": 46.1}, "energy_without_thermal_terms_by_ωB97M-V_kJ_per_mol": 62.8}, "starts_in_the_search": 12731, "series": ["MCl₂(H₂O)–OM(OH)₂(H₂O), in which what changes is the element M", "GaCl₂(H₂O)–OGa(OH)₂(H₂O) with each etchant"], "structures_ang": {"the separate cluster": ["O 1.676 0.951 2.424", "Ga 1.214 0.053 0.914", "O 1.095 1.254 -0.623", "O 2.348 -1.328 0.574", "O -0.640 -0.435 0.905", "Ga -1.889 -0.538 -0.542", "O -1.164 0.769 -1.640", "Cl -3.871 -0.011 0.248", "Cl -1.831 -2.561 -1.403", "H 1.085 1.699 2.597", "H 0.214 1.114 -1.157", "H -0.931 -0.863 1.729", "H 2.061 -1.847 -0.192", "H 1.839 1.193 -1.247", "H -1.203 0.550 -2.585"], "the reactants' complex": ["O 0.524 -1.803 -1.052", "Ga 0.924 -0.698 0.617", "O 1.224 -2.148 1.752", "O 0.964 0.902 -0.587", "O -1.035 -0.473 0.978", "Ga -2.539 -0.311 -0.143", "O 2.946 -0.796 0.151", "Cl -3.062 1.839 -0.293", "Cl -4.219 -1.477 0.676", "O -0.099 2.765 1.071", "O 1.326 0.700 2.107", "O -0.244 0.824 -2.911", "O -1.872 -0.986 -1.738", "H -0.400 -1.626 -1.410", "H 0.384 -2.481 2.098", "H 0.581 1.703 -0.152", "H 0.539 0.840 -1.501", "H 3.498 -1.200 0.843", "H 3.358 0.057 -0.065", "H 0.107 3.712 1.096", "H -0.923 0.153 -2.653", "H -1.061 2.702 0.933", "H 0.798 1.529 1.996", "H 1.136 0.357 2.995", "H 0.284 0.403 -3.607", "H -1.202 -0.216 1.898", "H -2.503 -1.519 -2.247", "H 0.566 -2.752 -0.850"], "saddle 1": ["O -0.075 -1.350 2.660", "Ga 0.455 -0.558 0.823", "O -1.490 -0.687 0.385", "O 0.301 1.231 1.701", "O 0.889 0.139 -0.861", "Ga -1.067 2.338 -1.748", "O -0.344 2.867 -0.115", "Cl -2.647 3.858 -2.240", "Cl 0.454 2.402 -3.363", "O 2.373 -0.640 1.593", "O 0.761 -2.484 0.220", "O -1.933 0.689 -1.690", "O 0.861 -2.023 -2.375", "H -0.747 -2.053 2.640", "H -1.721 -0.124 -0.455", "H -0.321 1.274 2.445", "H 0.005 1.933 1.002", "H 0.880 -1.098 -1.993", "H -0.719 3.704 0.196", "H 2.975 -1.236 1.115", "H 1.706 0.655 -0.860", "H 2.821 0.222 1.639", "H 0.754 -2.522 -0.785", "H 0.108 -3.128 0.539", "H -2.084 -0.391 1.094", "H -2.874 0.771 -1.909", "H 0.666 -1.698 3.186", "H 0.015 -2.092 -2.843"], "the products' complex": ["O 0.466 -2.030 -0.525", "Ga 1.410 -0.544 0.503", "O 2.216 -1.785 1.627", "O 0.669 0.740 -0.837", "O -0.168 -0.184 1.711", "Ga -2.919 -0.287 -0.940", "O -2.364 0.612 0.594", "Cl -3.945 -2.180 -0.407", "Cl -4.236 1.001 -2.173", "O -0.665 2.717 0.269", "O 3.021 -0.621 -0.815", "O 2.322 1.107 1.379", "O -1.327 -0.654 -1.838", "H -0.306 -1.680 -1.068", "H 2.677 -1.351 2.358", "H 0.264 1.568 -0.433", "H -0.076 0.324 -1.362", "H -3.075 0.725 1.244", "H -1.052 0.081 1.287", "H -0.974 3.398 -0.349", "H 3.119 1.417 0.915", "H -1.428 2.099 0.389", "H 2.821 -0.384 -1.736", "H 3.464 -1.486 -0.842", "H 1.745 1.886 1.468", "H -0.346 -0.920 2.319", "H -1.437 -0.834 -2.784", "H 0.120 -2.734 0.047"]}, "run_times": ["search by a learned potential (OrbMol-v2) plus a model of solvation (28 atoms): 736 s on 32 vCPUs (Intel Xeon).", "convergence of saddles, with the descents to their ends, by B3LYP-D4 in C-PCM water, in PySCF, 3 runs (28 atoms): 552 to 1,147 s each on 16 vCPUs (AMD EPYC, Intel Xeon).", "relaxation of the lowest candidates by B3LYP-D4 in C-PCM water, in PySCF, 4 runs (28 atoms): 262 to 774 s each on 16 vCPUs (AMD EPYC).", "search by a learned potential (OrbMol-v2) plus a model of solvation, 7 runs (13 to 28 atoms): 64 to 785 s each on 16 vCPUs (AMD EPYC, Intel Xeon).", "vibrations by B3LYP-D4 in C-PCM water, in PySCF, 4 runs (28 atoms): 862 to 952 s each on 32 vCPUs (AMD EPYC).", "def2-TZVPD single points in PySCF, in four functionals in SMD water, and in ωB97M-V also in C-PCM and a vacuum, 6 runs (28 atoms): 735 to 964 s each on 8 vCPUs (AMD EPYC).", "relaxation of the lowest candidates by B3LYP-D4 in C-PCM water, in PySCF (15 atoms): 342 s on 8 vCPUs (AMD EPYC).", "vibrations by B3LYP-D4 in C-PCM water, in PySCF (15 atoms): 307 s on 16 vCPUs (Intel Xeon).", "relaxation of the lowest candidates by B3LYP-D4 in C-PCM water, in PySCF, 4 runs (3 to 13 atoms): 17 to 150 s each on 4 vCPUs (AMD EPYC).", "vibrations by B3LYP-D4 in C-PCM water, in PySCF, 4 runs (3 to 13 atoms): 7 to 166 s each on 4 vCPUs (AMD EPYC, Intel Xeon).", "search by a learned potential (OrbMol-v2) plus a model of solvation, 3 runs (3 to 10 atoms): 10 to 220 s each on 4 vCPUs (AMD EPYC).", "def2-TZVPD single points in PySCF, in four functionals in SMD water, and in ωB97M-V also in C-PCM and a vacuum, 5 runs (3 to 15 atoms): 18 to 477 s each on 4 vCPUs (AMD EPYC)."]}